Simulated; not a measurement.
{"formula": "Sc3Se4", "space_group": "R-3m", "property": "relaxed structure and formation energy", "method": {"name": "r²SCAN+rVV10", "program": "dft", "known_error": "On layered crystals in our tests, it missed measured formation enthalpies by 0.08 eV per atom and volumes by 1.9% on average. Its competing phases and elements may have used any of our builds. Put on one zero, their energies agreed within 0.13 meV per atom in nine of ten, but about one magnetic run in fifty ended in another state."}, "notes": ["A learned potential took the relaxation's first steps, and DFT finished it. No distortion of lower symmetry was looked for, except any that an order of spins or orbitals brings, so the crystal may be unstable against one.", "The hull is built from a list of measured and predicted phases of these elements, in the same method. Most of those were relaxed by a learned potential and then loosely by DFT, which in a few left the potential's cell as it was.", "In our tests the cohesive energies of 22 transition metals missed by 0.4 eV per atom on average, and a compound carries its elements' errors in proportion.", "The states at the Fermi level are averaged over about 0.1 eV.", "A label such as Sc1 counts that element's sites, in the structure's order.", "The formation energy is relative to hcp Sc (ferromagnetic in r²SCAN+rVV10, unlike the real metal; the moments lower that metal by about 40 meV per Sc atom) and trigonal Se."], "structure": {"cell": {"a": 3.842, "c": 37.99}, "sites": [["Sc", "3a", 0, 0, 0], ["Sc", "6c", 0, 0, 0.2448], ["Se", "6c", 0, 0, 0.1242], ["Se", "6c", 0, 0, 0.3754]], "relaxed_in": "r²SCAN+rVV10", "before_relaxation": {"source": "a calculated one from the Alexandria database", "space_group": "R-3m", "cell": {"a": 3.863, "c": 39.457}, "sites": [["Sc", "3a", 0, 0, 0], ["Sc", "6c", 0, 0, 0.2474], ["Se", "6c", 0, 0, 0.1207], ["Se", "6c", 0, 0, 0.3742]]}}, "values": {"formation_energy_eV_per_atom": -1.876, "energy_above_hull_meV_per_atom": 105, "cohesive_energy_eV_per_atom": 5.23, "band_gap_eV": 0.0, "states_at_fermi_level_per_eV_per_atom": 0.29, "unenhanced_sommerfeld_coefficient_mJ_per_K2_per_mol_of_atoms": 0.69, "density_g_per_cm3": 4.62, "volume_Å3_per_atom": 23.12, "magnetic_order": "none", "dimensions_of_bonding": 2, "is_polar": false, "nearest_neighbours_Å": {"Sc–Se": 2.6}, "neighbours": {"Sc1": "6 Se at 2.73 Å [ScSe₆ octahedron]", "Sc2": "6 Se (3 at 2.60 and 3 at 2.84 Å) [ScSe₆ octahedron, angles 85 to 95°]", "Se1": "3 Sc at 2.60 Å", "Se2": "6 Sc (3 at 2.73 and 3 at 2.84 Å)"}, "shortest_distances_of_other_pairs_Å": {"Sc–Sc": 3.84}, "lowest_mixture_of_other_formulas": [{"formula": "Sc5Se6", "space_group": "C2/m", "share_of_atoms": 0.524, "formation_energy_eV_per_atom": -1.963, "structure_is_from": "Alexandria"}, {"formula": "Sc2Se3", "space_group": "Fddd", "share_of_atoms": 0.476, "formation_energy_eV_per_atom": -1.976, "structure_is_from": "the Materials Project"}], "energy_above_that_mixture_meV_per_atom": 94}, "notes_on_the_results": {"notes": ["Through its 6 Se, Sc1 shares edges with 12 Sc, and corners with 6 Sc (Sc–Se–Sc 177°). Through its 6 Se, Sc2 shares edges with 9 Sc, and corners with 3 Sc (Sc–Se–Sc 177°).", "The strongest bonds, judged by their lengths, form layers, and the shortest contact between those is Se–Se at 3.92 Å.", "The crystal lies 105 meV per atom above another structure of this formula, one built by analogy with a form of Sc₃Se₂S₂, in space group C2/m. That structure has a formation energy of −1.980 eV per atom and 22.5 Å³ per atom, and is listed with 7 atoms in its primitive cell. On its own mesh of k-points, that structure's gap is zero in r²SCAN+rVV10.", "No lower state came from starting with parallel or opposed spins. The first, coarse run had moments, which died in the relaxation."]}, "run_times": {"relaxation_and_ground_state": ["The learned potential PET-MAD, first guess at the structure, which DFT may not use (7 atoms): 15 s on 4 vCPUs (AMD EPYC).", "r²SCAN+rVV10 single point, 8 runs (7 atoms): from 6 s (300 k-points, light settings) to 12 s (256 k-points, spin-polarised, light settings) on 4 vCPUs (AMD EPYC), summing to 72 s.", "r²SCAN+rVV10 single point, 3 runs (14 atoms, spin-polarised, light settings): from 9 s (121 k-points) to 18 s (196 k-points) on 16 vCPUs (AMD EPYC), summing to 44 s.", "r²SCAN+rVV10 relaxation, 3 runs (7 atoms): from 11 s (675 k-points, 4 steps) to 15 s (256 k-points, spin-polarised, 7 steps) on 16 vCPUs (AMD EPYC), summing to 40 s.", "r²SCAN+rVV10 single point with band energies (7 atoms, 338 k-points, bands at 160 k-points): 9 s on 16 vCPUs (AMD EPYC).", "Together these used 31 vCPU-minutes."]}}